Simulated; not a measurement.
{"formula": "Na3Li2RuO6", "space_group": "C2/m", "property": "band gap", "method": {"name": "HSE06, without phonons or spin–orbit coupling", "program": "dft", "known_error": "In our one test on a magnet of a 4d or 5d metal HSE06's gap was about 2 eV wider than the measured one, and in 44 magnetic insulators of 3d metals it missed by 0.7 eV on average."}, "notes": ["The least direct gap is taken within one spin.", "HSE06's band edges were sought on its k-mesh, at points where the ground state's bands lie at or near their edges, and where its own levels pointed to a narrower gap. So a place that symmetry doesn't fix is usually taken from those bands, and is only rough.", "An atomic sphere holds only a third to three quarters of a 4d or 5d ion's spin.", "Coordinates of k are in the reciprocal axes of the conventional cell.", "The remaining notes are on the crystal's structure and ground state.", "Without a U, r²SCAN can turn an insulating oxide or halide with moments into a metal.", "r²SCAN can give a metal moments that are too large, or that the real one lacks, and can choose the wrong order."], "caution": "Some of these results are doubtful; see the notes after them.", "values": {"band_gap_eV": 0.96, "gap_type": "indirect", "valence_top_at": "near k = (0.2, 1, 0.27)", "conduction_bottom_at": "zone-boundary point k = (0, 1, 0)", "least_direct_gap_eV": 1.15, "least_direct_gap_at": "near k = (0.13, 0.93, 0.2)", "sizes_of_the_largest_moments_within_atomic_spheres_μB": {"Ru": 0.51, "O": 0.13}}, "structure": {"cell": {"a": 5.216, "b": 9.043, "c": 5.484, "beta": 108.36}, "sites": [["Na", "2a", 0, 0, 0], ["Na", "4g", 0, 0.3224, 0], ["Li", "4h", 0, 0.1693, 0.5], ["Ru", "2d", 0, 0.5, 0.5], ["O", "4i", 0.2727, 0, 0.7058], ["O", "8j", 0.2197, 0.349, 0.7057]], "relaxed_in": "r²SCAN", "starting_structure": "a calculated one from the Alexandria database"}, "ground_state": {"method": "r²SCAN", "program": "dft", "energy_above_hull_meV_per_atom": 25, "band_gap_eV": 0.0, "magnetic_order": "ferromagnetic"}, "notes_on_the_results": {"notes": ["Both edges belong to the majority spin.", "HSE06 can hold up moments and open a false gap in a compound of a 4d or 5d metal that is really a metal, as many ruthenates and molybdates are.", "The structure was relaxed as a metal's, since r²SCAN leaves it no gap.", "The remaining notes are on the crystal's structure and ground state.", "The ground state's Fermi level lies about 0.5 eV above a gap of about 0.3 eV, with 1 electron between them for every 12 atoms.", "The ground state leaves out spin–orbit coupling, which is strong on Ru, and can change or remove the moments, and with them the order and any gap."]}, "run_times": {"this_property": ["HSE06 single point with band energies, 3 runs (12 atoms, 5×5×5 k-mesh, spin-polarised): from 63 s (bands at 9 k-points) to 1.8 min (bands at 15 k-points) on 16 vCPUs (Intel Xeon), summing to 4.6 min.", "PBEsol+U single point, 6 runs (12 atoms, 3×3×3 k-mesh, spin-polarised): 7 to 13 s each on 4 vCPUs (Intel Xeon), summing to 63 s.", "PBEsol+U search for the lowest filling of the orbitals (12 atoms, 3×3×3 k-mesh, spin-polarised, light settings): 75 s on 4 vCPUs (Intel Xeon).", "Together these used 83 vCPU-minutes."]}}